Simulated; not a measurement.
{"formula": "SrMgCu", "space_group": "C2/m", "property": "Bader charges", "method": {"name": "r²SCAN, with Bader's analysis of the density", "program": "our DFT code", "known_error": "In our tests on over 100 crystals, our DFT code's and VASP's mean charges of an element differed by 0.01 e in the median, and by about 0.3 e at most, in perchlorates, where our DFT code's match a calculation with all the electrons."}, "notes": ["A Bader charge is not an oxidation state: in a salt it's usually smaller, and in an alloy it also counts how the atoms share the space.", "Our own script averages the atoms' charges, and gives any maximum of the density on a bond between two like atoms of a non-metal or metalloid to those atoms.", "Electrons between the atoms, as in an electride, count as an atom's unless the density has a maximum there."], "values": {"mean_charges_e": {"Sr": 1.23, "Mg": 0.33, "Cu": -1.57}, "mean_basin_volumes_Å3": {"Sr": 23.4, "Mg": 25.3, "Cu": 32.7}}, "structure": {"cell": {"a": 13.425, "b": 4.262, "c": 5.831, "beta": 102.73}, "sites": [["Sr", "4i", 0.1267, 0, 0.3131], ["Mg", "4i", 0.4032, 0, 0.2081], ["Cu", "4i", 0.2258, 0, 0.8895]], "relaxed_in": "r²SCAN", "starting_structure": "a calculated one from the Alexandria database"}, "ground_state": {"method": "r²SCAN", "program": "our DFT code", "energy_above_hull_meV_per_atom": 42, "magnetic_order": "none"}, "run_times": {"this_property": ["Our DFT code, r²SCAN single point with Bader charges (6 atoms, 588 k-points): 30 s on 4 vCPUs (AMD EPYC)."]}}